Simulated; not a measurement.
{"formula": "Cs3ZnMn2Cl9", "space_group": "R3m", "property": "refractive index and optical absorption", "method": {"name": "r²SCAN+U+rVV10 by independent particles, moved to HSE06's gap, without excitons, local fields, phonons or spin–orbit coupling", "program": "dft", "known_error": "We have no test on magnets, and in our tests on 54 other crystals with direct gaps over 1.2 eV, it missed the refractive index measured below the gap by 3% on average."}, "notes": ["In a magnet one shift for all transitions is crude, and those within an ion's own shell, which colour many such crystals, are missing.", "The onsets share the error of HSE06's gap. We have no test on such salts of divalent manganese, and in our tests on ten ionic halides without moments, to which it gave 4 to 6 eV, HSE06 was 1.1 to 2.6 eV narrower than the measured band gap.", "The remaining notes are on the crystal's structure and ground state.", "In our tests on five chlorides and bromides, the gap in r²SCAN with a U was up to 1.5 eV too narrow.", "r²SCAN+U+rVV10 can choose the wrong magnetic order, or give one to a crystal that really has none."], "caution": "Some of these results are doubtful; see the notes after them.", "structure": {"cell": {"a": 7.188, "c": 26.944}, "sites": [["Cs", "3a", 0, 0, 0], ["Cs", "3a", 0, 0, 0.2206], ["Cs", "3a", 0, 0, 0.4405], ["Zn", "3a", 0, 0, 0.6056], ["Mn", "3a", 0, 0, 0.7205], ["Mn", "3a", 0, 0, 0.8368], ["Cl", "9b", 0.1604, 0.8396, 0.7778], ["Cl", "9b", 0.1636, 0.8364, 0.5545], ["Cl", "9b", 0.1752, 0.8248, 0.3283]], "relaxed_in": "r²SCAN+U+rVV10 (U = 1.7 eV on Mn)", "starting_structure": "a calculated one, made by putting other elements into a structure from the Materials Project or the Crystallography Open Database and relaxing it with the learned potential PET-OMat"}, "values": {"refractive_index_at_long_wavelengths": 1.77, "electronic_permittivity": 3.14, "refractive_index_at_589_nm": 1.8, "refractive_index_at_589_nm_by_polarisation": {"across c": 1.79, "along c": 1.81}, "birefringence_at_long_wavelengths": 0.011, "birefringence_at_589_nm": 0.012, "abbe_number": 41, "onset_of_direct_absorption_at_1_per_μm_eV": 4.85, "onset_above_band_gap_eV": 0.29, "onset_of_direct_absorption_at_10_per_μm_eV": 5.8, "direct_absorption_at_589_nm_per_μm": 0, "efficiency_of_an_ideal_solar_cell_0.5_μm_thick_by_direct_absorption_percent": 0.0}, "ground_state": {"method": "r²SCAN+U+rVV10", "program": "dft", "energy_above_hull_meV_per_atom": 8, "magnetic_order": "antiferromagnetic"}, "notes_on_the_results": {"notes": ["Every transition is moved up by 0.83 eV, which makes the least direct gap 4.58 eV, as in HSE06. That is also its band gap, to within 0.02 eV.", "The transition across r²SCAN+U+rVV10's least direct gap is forbidden or nearly so: its Kane energy 2|p|²/m is under 0.01 eV. The first transition at that point whose mean Kane energy is 1 eV or more lies 1.16 eV higher.", "Some polarisation reaches 1 per μm at 4.78 eV, and at 5.27 eV all of them do, a spread of 0.49 eV. By axis, it is first reached at 4.82 eV across c and 5.27 eV along c.", "Up to 12 eV, the mean ε₂, smoothed by 0.1 eV, has peaks of 0.79 at 5.9 eV, 1.8 at 6.7 eV, 4.0 at 8.8 eV and 3.9 at 9.6 eV.", "The order of its spins splits polarisations that the given structure makes alike, so the spread of the onsets is unsure, and the birefringence may owe something to that order."]}, "run_times": {"this_property": ["HSE06 single point with band energies (30 atoms, 9 k-points, bands at 6 k-points, spin-polarised): 3.0 min on 32 vCPUs (Intel Xeon).", "r²SCAN+U+rVV10 single point with independent-particle optics (30 atoms, 64 k-points, 296 bands, k·p interpolation between the k-points, spin-polarised): 3.5 min on 16 vCPUs (AMD EPYC).", "r²SCAN+U+rVV10 single point with independent-particle optics (30 atoms, 64 k-points, 1 k-point for the optics, 91 empty bands, spin-polarised): 3.0 min on 16 vCPUs (Intel Xeon).", "Together these used 3.3 vCPU-hours."]}}